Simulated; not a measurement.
{"formula": "Sr2CaAg2", "space_group": "P4/mbm", "property": "relaxed structure and formation energy", "method": {"name": "r²SCAN", "program": "dft", "known_error": "On alloys and other crystals with few anions or none in our tests, it missed measured formation enthalpies by 0.05 eV per atom and volumes by 1.5% on average. Its competing phases and elements may have used any of our builds. Put on one zero, their energies agreed within 0.13 meV per atom in nine of ten, but about one magnetic run in fifty ended in another state."}, "notes": ["A learned potential took the relaxation's first steps, and DFT finished it. No distortion of lower symmetry was looked for, except any that an order of spins or orbitals brings, so the crystal may be unstable against one.", "The hull is built from a list of measured and predicted phases of these elements, in the same method. Most of those were relaxed by a learned potential and then loosely by DFT, which in a few left the potential's cell as it was.", "In our tests the cohesive energies of 22 transition metals missed by 0.4 eV per atom on average, and a compound carries its elements' errors in proportion.", "The states at the Fermi level are averaged over about 0.1 eV.", "The formation energy is relative to fcc Sr (ferromagnetic in r²SCAN, unlike the real metal; the moments lower that metal by about 8 meV per Sr atom), fcc Ca and fcc Ag.", "Our list of phases has no other structure of this formula, so none was compared."], "values": {"formation_energy_eV_per_atom": -0.245, "energy_above_hull_meV_per_atom": 4, "cohesive_energy_eV_per_atom": 2.53, "band_gap_eV": 0.0, "states_at_fermi_level_per_eV_per_atom": 0.74, "unenhanced_sommerfeld_coefficient_mJ_per_K2_per_mol_of_atoms": 1.76, "density_g_per_cm3": 4.36, "volume_Å3_per_atom": 32.82, "magnetic_order": "none", "dimensions_of_bonding": 3, "is_polar": false, "nearest_neighbours_Å": {"Ag–Ag": 2.91, "Ca–Ag": 3.35, "Sr–Ag": 3.39}, "neighbours": {"Sr": "6 Ag (4 at 3.39 and 2 at 3.40 Å) and 4 Ca at 3.89 Å", "Ca": "4 Ag at 3.35 Å and 8 Sr at 3.89 Å [distorted cuboctahedron]", "Ag": "1 Ag at 2.91 Å, 2 Ca at 3.35 Å and 6 Sr (4 at 3.39 and 2 at 3.40 Å)"}, "lowest_mixture_of_other_formulas": [{"formula": "Sr2Ca3Ag4", "space_group": "P2_1/c", "share_of_atoms": 0.6, "formation_energy_eV_per_atom": -0.283, "structure_is_from": "Alexandria"}, {"formula": "Sr5Ag2", "space_group": "C2/c", "share_of_atoms": 0.233, "formation_energy_eV_per_atom": -0.168, "structure_is_from": "Alexandria"}, {"formula": "Sr3Ag2", "space_group": "R-3", "share_of_atoms": 0.167, "formation_energy_eV_per_atom": -0.236, "structure_is_from": "the Materials Project"}], "energy_above_that_mixture_meV_per_atom": 4}, "structure": {"cell": {"a": 8.428, "c": 4.621}, "sites": [["Sr", "4g", 0.1692, 0.6692, 0], ["Ca", "2b", 0, 0, 0.5], ["Ag", "4h", 0.378, 0.878, 0.5]], "relaxed_in": "r²SCAN", "before_relaxation": {"source": "a calculated one from the Open Quantum Materials Database", "space_group": "P4/mbm", "cell": {"a": 8.408, "c": 4.599}, "sites": [["Sr", "4g", 0.1686, 0.6686, 0], ["Ca", "2b", 0, 0, 0.5], ["Ag", "4h", 0.3747, 0.8747, 0.5]]}}, "notes_on_the_results": {"notes": ["The relaxed crystal is itself among the listed phases, one from OQMD.", "No lower state came from starting with parallel spins."]}, "run_times": {"relaxation_and_ground_state": ["The learned potential PET-MAD, first guess at the structure, which DFT may not use (10 atoms): 10 s on 4 vCPUs (AMD EPYC).", "r²SCAN single point, 5 runs (10 atoms): from 14 s (90 k-points, light settings) to 29 s (252 k-points) on 4 vCPUs (AMD EPYC), summing to 1.7 min.", "r²SCAN relaxation (10 atoms, 128 k-points, 4 steps): 9 s on 16 vCPUs (AMD EPYC).", "r²SCAN single point with band energies (10 atoms, 160 k-points, bands at 98 k-points): 13 s on 16 vCPUs (AMD EPYC).", "Together these used 13 vCPU-minutes."]}}